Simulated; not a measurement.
{"formula": "Li3CeBi2S6", "space_group": "C2/m", "property": "electric field gradients and quadrupole couplings", "method": {"name": "r²SCAN", "program": "dft", "known_error": "In our tests on 74 crystals, none a known magnet or with a U, 83 quadrupole couplings lay typically 10% from the measured ones, but small ones can be far off, and in four salts with nearly degenerate d orbitals Fe's Mössbauer splittings were mostly 1.6 to 3 times too large."}, "notes": ["The gradients are for atoms at rest. Vzz is the tensor's principal value of largest size. A coupling is the size of eQVzz/h, for the isotope's tabulated quadrupole moment Q (Stone, IAEA, INDC(NDS)-0833, 2021, and for Bi arXiv:2503.19488). A site's number counts its element's sites in the structure's order. The gradients are calculated with harder PAW data than usual, which can change the gradients at elements other than Bi by about a tenth.", "Spin–orbit coupling is left out, which can move the gradients at and beside Ce and Bi. In our tests it moved some heavy elements' by next to nothing, and Bi's in Bi₂Se₃ by over half.", "The gradients are those of the magnetic state, whose order, uneven filling of the orbitals or slight distortion can give a site a gradient or an asymmetry that the structure's symmetry forbids. Where it makes a site's atoms differ, the largest is given. An NQR line leaves out the hyperfine field of that order, which would split it.", "The remaining notes are on the crystal's structure and ground state.", "r²SCAN leaves the 4f electron of trivalent Ce at the Fermi level, which can make an insulator a metal. A partly filled 4f shell has several states in r²SCAN, and a calculation can end in one that is up to 0.1 eV per atom above the lowest.", "The ground state leaves out spin–orbit coupling, which may narrow or close its gap.", "r²SCAN can choose the wrong magnetic order, or give one to a crystal that really has none."], "caution": "Some of these results are doubtful; see the notes after them.", "values": {"sites": {"Li1": {"Vzz_1e21_V_per_m2": -0.046, "asymmetry": 0.6, "isotope": "7Li", "quadrupole_coupling_size_MHz": 0.045, "highest_NQR_line_MHz": 0.024}, "Li2": {"Vzz_1e21_V_per_m2": 0.022, "asymmetry": 0.81, "isotope": "7Li", "quadrupole_coupling_size_MHz": 0.022, "highest_NQR_line_MHz": 0.012}, "Ce": {"Vzz_1e21_V_per_m2": null}, "Bi": {"Vzz_1e21_V_per_m2": 1.24, "asymmetry": 0.47, "Vzz_axis": "at 51° to its shortest bond (to S)", "isotope": "209Bi", "quadrupole_coupling_size_MHz": 12.7, "highest_NQR_line_MHz": 2.08}, "S1": {"Vzz_1e21_V_per_m2": -6.43, "asymmetry": 0.0, "isotope": "33S", "quadrupole_coupling_size_MHz": 10.8, "highest_NQR_line_MHz": 5.39}, "S2": {"Vzz_1e21_V_per_m2": -6.01, "asymmetry": 0.06, "isotope": "33S", "quadrupole_coupling_size_MHz": 10.1, "highest_NQR_line_MHz": 5.05}}}, "structure": {"cell": {"a": 6.942, "b": 12.079, "c": 6.677, "beta": 109.67}, "sites": [["Li", "2a", 0, 0, 0], ["Li", "4g", 0, 0.3149, 0], ["Ce", "2d", 0, 0.5, 0.5], ["Bi", "4h", 0, 0.1649, 0.5], ["S", "4i", 0.2449, 0, 0.7582], ["S", "8j", 0.2472, 0.1679, 0.2405]], "relaxed_in": "r²SCAN", "starting_structure": "a calculated one from the Alexandria database"}, "ground_state": {"method": "r²SCAN", "program": "dft", "energy_above_hull_meV_per_atom": 8, "magnetic_order": "ferromagnetic", "kind_of_order_is_decided_in_this_method": false}, "notes_on_the_results": {"notes": ["In 10²¹ V/m², Vzz comes out as +0.89 (asymmetry 0.53) at Ce. That isn't given as a value, since the f shell may be partly filled, and this calculation can't be relied on for which of its orbitals are filled.", "By Löwdin's projections, Bi's p orbital along the axis of Vzz holds 0.71 electrons, and the two across it 0.71 each on average. These counts move charge from anions to cations, so they compare only between sites with like neighbours, and to about 0.03 electron. In our tests an imbalance of under 0.2 electron followed the gradient poorly.", "Where the asymmetry is near 1, Vzz's sign and axis say little.", "The remaining notes are on the crystal's structure and ground state.", "The magnetic order is undecided, since the lowest states are too close to rank with confidence.", "The magnetic order is in doubt, since the runs that ranked the orders may have filled the orbitals differently.", "Beside the open 4f shell of trivalent Ce, the gap in r²SCAN usually opens at the 4f levels, and one of this size was typically a third of HSE06's in our tests."]}, "run_times": {"this_property": ["r²SCAN single point with electric field gradients (12 atoms, 135 k-points, spin-polarised, 800 eV cutoff): 83 s on 16 vCPUs (Intel Xeon).", "r²SCAN single point (12 atoms, 135 k-points, spin-polarised): 1.8 min on 16 vCPUs (Intel Xeon).", "Together these used 51 vCPU-minutes."]}}